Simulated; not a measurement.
{"formula": "MgGeO3", "space_group": "Cmcm", "property": "elastic stiffness", "method": {"name": "r²SCAN, from the stresses under strains of about 1% with the atoms relaxed, at 0 K", "program": "dft", "known_error": "In our tests of r²SCAN on semiconductors and insulators without moments, the bulk modulus was typically 6% from the measured one (167 crystals), and the shear modulus 4%, mostly too high (57)."}, "notes": ["The constants are the independent ones, in Voigt's notation, with x along a and y in the plane of a and b.", "The first three moduli are a polycrystal's, as Hill's means of Reuss's and Voigt's bounds, and they give the sound speeds and the Debye temperature. The hydrostatic bulk modulus is a single crystal's, in the limit of zero pressure. The minimum conductivity is Cahill's estimate of what vibrations alone would carry in the same solid fully disordered, at high temperature, and isn't the crystal's.", "An elastically stable crystal can still have unstable vibrations.", "The remaining notes are on the crystal's structure and ground state.", "The gap in r²SCAN is typically 20 to 30% too narrow, by our tests."], "caution": "Some of these results are doubtful; see the notes after them.", "values": {"bulk_modulus_GPa": 189, "shear_modulus_GPa": 76.0, "young_modulus_GPa": 201, "poisson_ratio": 0.32, "elastically_stable": true, "elastic_constants_GPa": {"C11": 509, "C12": 48.6, "C13": 66.3, "C22": 360, "C23": 103, "C33": 407, "C44": 51.2, "C55": 45.4, "C66": 28.4}, "density_g_per_cm3": 5.29, "hydrostatic_bulk_modulus_GPa": 188, "bulk_modulus_bounds_GPa": [188, 190], "shear_modulus_bounds_GPa": [56.4, 95.6], "universal_anisotropy_index": 3.5, "bulk_over_shear_modulus": 2.49, "young_moduli_along_x_y_z_GPa": [496, 332, 372], "linear_compressibilities_along_x_y_z_per_TPa": [1.55, 2.09, 1.67], "longitudinal_sound_speed_km_per_s": 7.41, "transverse_sound_speed_km_per_s": 3.79, "mean_sound_speed_km_per_s": 4.25, "debye_temperature_K": 605, "minimum_lattice_thermal_conductivity_W_per_m_K": 1.9}, "measured": ["Measured on MgGeO3 (ilmenite, R-3): bulk modulus 195 GPa (powder, isothermal, diamond anvil cell XRD).", "Measured on MgGeO3 (ilmenite, R-3): bulk modulus 195 GPa (diamond-anvil powder XRD).", "Measured on MgGeO3 (ilmenite, R-3): density 4.97 g/cm³.", "Measured on MgGeO3 (ilmenite structure, R-3): longitudinal speed of sound 7.97 km/s (polycrystal).", "Measured on MgGeO3 (ilmenite structure, R-3): transverse speed of sound 4.21 km/s (polycrystal)."], "structure": {"cell": {"a": 2.809, "b": 9.342, "c": 6.931}, "sites": [["Mg", "4c", 0, 0.26, 0.25], ["Ge", "4a", 0, 0, 0], ["O", "4c", 0, 0.9169, 0.25], ["O", "8f", 0, 0.3691, 0.5599]], "relaxed_in": "r²SCAN", "starting_structure": "a calculated one from the Materials Project"}, "ground_state": {"method": "r²SCAN", "program": "dft", "energy_above_hull_meV_per_atom": 140, "magnetic_order": "none"}, "notes_on_the_results": {"notes": ["The crystal is so anisotropic that its polycrystal's shear modulus, and what follows from that, is only a rough guide.", "The remaining notes are on the crystal's structure and ground state.", "The crystal lies 140 meV per atom above another structure of this formula, a measured one (COD 9000963) in space group C2/c."]}, "run_times": {"this_property": ["r²SCAN relaxation in a fixed cell for the elastic constants, 6 runs (10 atoms, 240 k-points): from 6 s (4 steps) to 10 s (5 steps) on 16 vCPUs (AMD EPYC), summing to 49 s.", "r²SCAN relaxation in a fixed cell for the elastic constants (10 atoms, 240 k-points, 1 step): 7 s on 4 vCPUs (AMD EPYC).", "Together these used 14 vCPU-minutes."]}}